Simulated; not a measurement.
{"formula": "Au4In2AlSn3", "space_group": "P3m1", "property": "electric field gradients and quadrupole couplings", "method": {"name": "r²SCAN", "program": "dft", "known_error": "These runs use's own PAW data, which differ from the ground state's."}, "notes": ["The gradients are for atoms at rest. Vzz is the tensor's principal value of largest size. A coupling is the size of eQVzz/h, for the isotope's tabulated quadrupole moment Q (Stone, IAEA, INDC(NDS)-0833, 2021). A site's number counts its element's sites in the structure's order.", "Spin–orbit coupling is left out, which can move the gradients at and beside Au, In and Sn. In our tests it moved some heavy elements' by next to nothing, and Bi's in Bi₂Se₃ by over half."], "caution": "Some of these results are doubtful; see the notes after them.", "values": {"sites": {"Au1": {"Vzz_1e21_V_per_m2": -2.01, "asymmetry": 0.0, "Vzz_axis": "along c (along its bonds to Au and In)", "isotope": "197Au", "quadrupole_coupling_size_MHz": 26.6, "highest_NQR_line_MHz": 13.3}, "Au2": {"Vzz_1e21_V_per_m2": -2.43, "asymmetry": 0.0, "Vzz_axis": "along c (along its bonds to Al and Au)", "isotope": "197Au", "quadrupole_coupling_size_MHz": 32.1, "highest_NQR_line_MHz": 16.1}, "Au3": {"Vzz_1e21_V_per_m2": -2.4, "asymmetry": 0.0, "Vzz_axis": "along c (along its bonds to Au and In)", "isotope": "197Au", "quadrupole_coupling_size_MHz": 31.8, "highest_NQR_line_MHz": 15.9}, "Au4": {"Vzz_1e21_V_per_m2": -7.11, "asymmetry": 0.0, "Vzz_axis": "along c (along its bonds to Au and Sn)", "isotope": "197Au", "quadrupole_coupling_size_MHz": 94.0, "highest_NQR_line_MHz": 47.0}, "In1": {"Vzz_1e21_V_per_m2": 3.31, "asymmetry": 0.0, "isotope": "115In", "quadrupole_coupling_size_MHz": 61.8, "highest_NQR_line_MHz": 10.3}, "In2": {"Vzz_1e21_V_per_m2": -2.35, "asymmetry": 0.0, "isotope": "115In", "quadrupole_coupling_size_MHz": 43.8, "highest_NQR_line_MHz": 7.31}, "Al": {"Vzz_1e21_V_per_m2": -0.08, "asymmetry": 0.0, "isotope": "27Al", "quadrupole_coupling_size_MHz": 0.296, "highest_NQR_line_MHz": 0.089}, "Sn1": {"Vzz_1e21_V_per_m2": 4.17, "asymmetry": 0.0}, "Sn2": {"Vzz_1e21_V_per_m2": 7.61, "asymmetry": 0.0}, "Sn3": {"Vzz_1e21_V_per_m2": 7.65, "asymmetry": 0.0}}}, "structure": {"cell": {"a": 4.467, "c": 13.203}, "sites": [["Au", "1a", 0, 0, 0], ["Au", "1a", 0, 0, 0.2193], ["Au", "1b", "1/3", "2/3", 0.4894], ["Au", "1b", "1/3", "2/3", 0.7047], ["In", "1a", 0, 0, 0.7787], ["In", "1b", "1/3", "2/3", 0.2863], ["Al", "1a", 0, 0, 0.4228], ["Sn", "1b", "1/3", "2/3", 0.9216], ["Sn", "1c", "2/3", "1/3", 0.1123], ["Sn", "1c", "2/3", "1/3", 0.5878]], "relaxed_in": "r²SCAN", "starting_structure": "a calculated one, made by putting other elements into a structure from the Materials Project or the Crystallography Open Database and relaxing it with the learned potential PET-OMat"}, "ground_state": {"method": "r²SCAN", "program": "dft", "energy_above_hull_meV_per_atom": 39, "magnetic_order": "none"}, "notes_on_the_results": {"notes": ["At Au2, a coarser mesh of k-points changes the gradient by 5%.", "At Au3, a coarser mesh of k-points changes the gradient by 8%.", "By Löwdin's projections in the DFT code, Au2's d orbitals hold 9.59 electrons, and dxy + dx²−y² − (dxz + dyz)/2 − dz² is +0.01, with z along the axis of Vzz; Au3's d orbitals hold 9.57 electrons, and dxy + dx²−y² − (dxz + dyz)/2 − dz² is −0.01, with z along the axis of Vzz; Au4's d orbitals hold 9.61 electrons, and dxy + dx²−y² − (dxz + dyz)/2 − dz² is +0.01, with z along the axis of Vzz. These counts move charge from anions to cations, so they compare only between sites with like neighbours, and to about 0.03 electron. A positive imbalance makes Vzz more positive, but uneven p orbitals, which aren't counted, often outweigh it.", "The gradient at Au1, Au2, Au3 and Au4 is less sure than the known error says. Those of linear gold(I) were 11 to 38% too small, and those of square-planar gold(III) up to 1.9 mm/s off, most of all where the measured one is near zero.", "At In1, In2, Al, Sn1, Sn2 and Sn3, a coarser mesh of k-points may change the gradient by up to a quarter, or by 0.04 × 10²¹ V/m² where it is small."]}, "run_times": {"this_property": ["r²SCAN single point with electric field gradients (10 atoms, 1,944 k-points): 3.0 min on 4 vCPUs (Intel Xeon).", "r²SCAN single point with electric field gradients on a coarser k-mesh as a check (10 atoms, 980 k-points): 56 s on 4 vCPUs (Intel Xeon).", "r²SCAN single point (10 atoms, 484 k-points): 40 s on 4 vCPUs (AMD EPYC).", "Together these used 18 vCPU-minutes."]}}